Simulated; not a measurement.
{"material": "HfO2 with Ce on 12.5% of the cation sites, as a (001) film at +2% biaxial strain", "wanted": "its permittivity, stiffness and piezoelectric constants", "series": ["HfO2 with n Ce on cation sites, in a cell of 32 formula units, as a (001) film at +2% strain: the number n changes", "Fluorite oxides with 4 Ce on cation sites, in a cell of 32 formula units, as a (001) film at +2% strain: the host changes", "HfO2 with 4 X on cation sites, in a cell of 32 formula units, as a (001) film at +2% strain: the element X changes", "HfO2 with 4 Ce on cation sites, in a cell of 32 formula units, as a (001) film: the strain changes"], "method": "Plane-wave PAW DFT in our DFT code, at 0 K, in a neutral periodic cell of 32 formula units, Hf28Ce4O64, with a smooth cutoff centred at 570 eV (510 in HSE06). Structures were searched with the learned potential PET-MAD, and relaxed on the forces of r²SCAN+rVV10. The cations are in one fixed quasi-random arrangement. The search for the tetragonal phase leans against forms in which Hf and Zr lose their eighth bond, so such a form can lie lower. The film is a bulk cell with no surfaces, whose plane is held at this strain from the same composition's stress-free polar phase (positive is tensile). It can stretch and shear out of that plane. The other phases are clamped to that plane, each in the lowest of the orientations that fit it best. One that wasn't found may last in an orientation that fits less well. Values in r²SCAN, PBEsol and LDA are each relaxed again in that functional, on its own lattice. Gaps are between the last filled and the first empty level on four k-points that include Γ, after a search for lower electronic states, and HSE06's are on the r²SCAN+rVV10 structures. Optical permittivities and Born charges are by perturbation theory, on k-points that our DFT code refines. The ions' harmonic response, the stiffness and the Berry phases are by finite differences on the k-point (¼, ¼, ¼).", "definitions": "Permittivities are relative and at fixed strain, stiffnesses are at fixed field, and piezoelectric constants are the proper ones. All are those of one domain, with no part from moving walls, hopping defects or a change of phase. Axes 1, 2 and 3 are x, y and z, which lie along or near each cell's a, b and c. In the polar phase a is the long axis, and c points along the polarisation as counted from the fluorite structure. The tetragonal phase has a cell like the fluorite's, and its fourfold axis is that of its largest shift, which is usually a. d33f is along the normal of the film, with the plane across it clamped. A mean is a third of the trace. Stiffnesses are the slopes of the stress in the strained state, and C13 is that of σ3. The effective polar frequency is that at which one vibration with all the Born charges' strength would give the ions' part of the permittivity. The shifts are means along axis 3, for a field or a strain along it, and linearity is tested only there. Coordinations are Hoppe's effective ones.", "known_errors": ["Mean errors of r²SCAN+rVV10 against measurements at room temperature, with marks that were set beforehand: monoclinic and polar fluorites' static permittivity, 17% on 4 values (mark 25%); bulk yttria-stabilised zirconia's static permittivity, 21% on 4 values (mark 20%) and 44% on 1 change with doping, which misses; doped tetragonal and cubic films' static permittivity, 41% on 6 values (mark 25%), which misses; yttria-stabilised zirconia's optical permittivity, 9% on 1 value (mark 10%).", "For HfO2 and its alloys alone, the sizes were off by these amounts: static permittivity −31 to +145% (8 values).", "For ZrO2 and its alloys alone, the sizes were off by these amounts: static permittivity −11 to +27% (6 values); optical permittivity +9% (1 value).", "Laboratories differ by up to about half on these permittivities. Stiffnesses, piezoelectric constants, strained films and uncompensated vacancies weren't checked against measurements.", "Against denser k-meshes, in one or two doped cells, the semilocal permittivities, stiffnesses and e33 moved by 0.2% at most, and the shears' e by under 2%, but the one k-point splits tetragonal HfO2's two equal principal values by up to 6%.", "In 16 polar cells VASP, along our DFT code's patterns of shifts, differed on average by 2.9% in the ions' part of ε33, 3.7% in e33 and 0.6% in C33.", "In 3 doped hafnias, the standard deviation between two or three quasi-random arrangements was 0 to 2% in the monoclinic phase's mean static permittivity, 1 to 5% in the polar one's, 18 to 39% in the tetragonal one's and 7 to 43% in e33.", "In 5 doped zirconias, the standard deviation between two or three quasi-random arrangements was 0 to 1% in the monoclinic phase's mean static permittivity, 1 to 10% in the polar one's, 2 to 7% in the tetragonal one's and 3 to 32% in e33."], "doubts": ["Some of these results are doubtful; see the notes after them."], "phases": {"polar orthorhombic (Pca2₁)": {"mean_static_permittivity": {"r²SCAN+rVV10": 26.1, "r²SCAN": 27.5, "PBEsol": 27.8, "LDA": 25.9}, "static_permittivity_normal_to_the_film": {"r²SCAN+rVV10": 27.0, "r²SCAN": 28.8, "PBEsol": 28.3, "LDA": 26.2}, "static_permittivity_11_22_33": {"r²SCAN+rVV10": [22.2, 29.0, 27.0], "r²SCAN": [22.6, 31.2, 28.8], "PBEsol": [23.8, 31.4, 28.3], "LDA": [22.7, 28.9, 26.2]}, "mean_optical_permittivity": {"r²SCAN+rVV10": 5.03, "r²SCAN": 5.0, "PBEsol": 5.51, "LDA": 5.53}, "e33_C_per_m2": {"r²SCAN+rVV10": -2.29, "r²SCAN": -2.38, "PBEsol": -2.19, "LDA": -2.22}, "e31_C_per_m2": {"r²SCAN+rVV10": -2.95, "r²SCAN": -3.78, "PBEsol": -2.82, "LDA": -2.13}, "e32_C_per_m2": {"r²SCAN+rVV10": -1.8, "r²SCAN": -2.02, "PBEsol": -1.72, "LDA": -1.53}, "e15_C_per_m2": {"r²SCAN+rVV10": -0.52, "r²SCAN": -0.66, "PBEsol": -0.5, "LDA": -0.35}, "e24_C_per_m2": {"r²SCAN+rVV10": 0.43, "r²SCAN": 0.34, "PBEsol": 0.47, "LDA": 0.56}, "d33f_pm_per_V": {"r²SCAN+rVV10": -6.66, "r²SCAN": -7.01, "PBEsol": -6.59, "LDA": -6.44}, "C11_C22_C33_GPa": {"r²SCAN+rVV10": [247, 367, 347], "r²SCAN": [180, 357, 344], "PBEsol": [242, 352, 335], "LDA": [306, 376, 348]}, "C23_C13_C12_GPa": {"r²SCAN+rVV10": [116, 74, 83], "r²SCAN": [109, 48, 56], "PBEsol": [115, 77, 83], "LDA": [126, 103, 111]}, "C44_C55_C66_GPa": {"r²SCAN+rVV10": [86, 67, 101], "r²SCAN": [83, 52, 92], "PBEsol": [80, 62, 95], "LDA": [85, 76, 107]}, "gap_eV": {"r²SCAN+rVV10": 2.19, "r²SCAN": 2.17, "PBEsol": 1.92, "LDA": 1.97, "HSE06": 3.74}, "lattice_constants_A": {"r²SCAN+rVV10": [5.378, 5.174, 5.043], "r²SCAN": [5.395, 5.187, 5.064], "PBEsol": [5.371, 5.173, 5.038], "LDA": [5.322, 5.133, 4.99]}, "what_explains_them_in_r²SCAN+rVV10": {"angles_deg": [89.7, 89.9, 90.0], "volume_per_cation_site_A3": 35.08, "density_g_per_cm3": 9.736, "by_element": {"Ce": {"coordination": 6.7, "bond_A": 2.283, "bader_charge_e": 2.42, "mean_born_charge_e": 5.46, "shift_against_O_pm_per_MV_per_cm": 1.21, "shift_against_O_pm_per_percent_of_strain": -2.18}, "Hf": {"coordination": 6.6, "bond_A": 2.146, "bader_charge_e": 2.73, "mean_born_charge_e": 5.27, "shift_against_O_pm_per_MV_per_cm": 0.9, "shift_against_O_pm_per_percent_of_strain": -1.43}, "O": {"coordination": 3.3, "bond_A": 2.158, "bader_charge_e": -1.35, "mean_born_charge_e": -2.65}}, "mean_stress_in_the_plane_GPa": 8.0, "anions'_mean_polar_shift_A": 0.249, "effective_polar_frequency_per_cm": 272, "ions'_part_of_the_permittivity_33": {"linear": 22.0, "between fields of ±1 MV/cm": 22.1}, "with_the_ions_clamped": {"e33_C_per_m2": 0.57, "C33_GPa": 415}, "ions'_part_of_e33_C_per_m2": {"linear": -2.86, "between strains of ±0.5%": -2.87}}}, "tetragonal (P4₂/nmc)": {"orientation": "It has its fourfold axis in the film's plane.", "mean_static_permittivity": {"r²SCAN+rVV10": 19.1, "r²SCAN": 19.3, "PBEsol": 19.5, "LDA": 18.8}, "static_permittivity_normal_to_the_film": {"r²SCAN+rVV10": 20.6, "r²SCAN": 21.0, "PBEsol": 21.0, "LDA": 20.2}, "static_permittivity's_principal_values": {"r²SCAN+rVV10": [15.0, 20.5, 21.7], "r²SCAN": [15.0, 20.8, 22.2], "PBEsol": [15.6, 20.8, 22.1], "LDA": [15.3, 20.0, 21.0]}, "mean_optical_permittivity": {"r²SCAN+rVV10": 4.8, "r²SCAN": 4.77, "PBEsol": 5.22, "LDA": 5.25}, "gap_eV": {"r²SCAN+rVV10": 2.41, "r²SCAN": 2.39, "PBEsol": 2.12, "LDA": 2.14, "HSE06": 3.97}, "lattice_constants_A": {"r²SCAN+rVV10": [5.378, 5.174, 5.144], "r²SCAN": [5.395, 5.187, 5.164], "PBEsol": [5.371, 5.173, 5.151], "LDA": [5.322, 5.133, 5.102]}, "share_of_Hf_and_Zr_with_eight_bonds_of_those_that_vacancies_allow": {"r²SCAN+rVV10": 0.0, "r²SCAN": 0.0, "PBEsol": 0.0, "LDA": 0.0}, "what_explains_them_in_r²SCAN+rVV10": {"angles_deg": [90.0, 98.2, 90.0], "volume_per_cation_site_A3": 35.42, "density_g_per_cm3": 9.643, "by_element": {"Ce": {"coordination": 6.5, "bond_A": 2.254, "bader_charge_e": 2.41, "mean_born_charge_e": 5.42, "shift_against_O_pm_per_MV_per_cm": 0.71}, "Hf": {"coordination": 6.5, "bond_A": 2.124, "bader_charge_e": 2.72, "mean_born_charge_e": 5.12, "shift_against_O_pm_per_MV_per_cm": 0.63}, "O": {"coordination": 3.3, "bond_A": 2.138, "bader_charge_e": -1.34, "mean_born_charge_e": -2.58}}, "mean_stress_in_the_plane_GPa": 0.6, "anions'_mean_tetragonal_shift_along_a_b_c_A": [0.38, 0.01, 0.01], "effective_polar_frequency_per_cm": 322, "ions'_part_of_the_permittivity_33": {"linear": 15.8, "between fields of ±1 MV/cm": 15.8}}}, "monoclinic (P2₁/c)": {"orientation": "It has its long axis (when stress-free) in the film's plane and its twofold axis in the film's plane.", "mean_static_permittivity": {"r²SCAN+rVV10": 19.4, "r²SCAN": 19.7, "PBEsol": 20.1, "LDA": 19.3}, "static_permittivity_normal_to_the_film": {"r²SCAN+rVV10": 21.9, "r²SCAN": 22.2, "PBEsol": 22.7, "LDA": 21.9}, "static_permittivity's_principal_values": {"r²SCAN+rVV10": [16.8, 19.4, 21.9], "r²SCAN": [17.0, 19.9, 22.3], "PBEsol": [17.4, 20.2, 22.8], "LDA": [16.7, 19.2, 21.9]}, "mean_optical_permittivity": {"r²SCAN+rVV10": 4.81, "r²SCAN": 4.79, "PBEsol": 5.25, "LDA": 5.27}, "gap_eV": {"r²SCAN+rVV10": 2.36, "r²SCAN": 2.33, "PBEsol": 2.09, "LDA": 2.14, "HSE06": 3.93}, "lattice_constants_A": {"r²SCAN+rVV10": [5.378, 5.174, 5.171], "r²SCAN": [5.395, 5.187, 5.185], "PBEsol": [5.371, 5.173, 5.173], "LDA": [5.322, 5.133, 5.131]}, "what_explains_them_in_r²SCAN+rVV10": {"angles_deg": [90.0, 99.2, 90.0], "volume_per_cation_site_A3": 35.52, "density_g_per_cm3": 9.617, "by_element": {"Ce": {"coordination": 6.6, "bond_A": 2.251, "bader_charge_e": 2.41, "mean_born_charge_e": 5.43, "shift_against_O_pm_per_MV_per_cm": 0.82}, "Hf": {"coordination": 6.7, "bond_A": 2.13, "bader_charge_e": 2.72, "mean_born_charge_e": 5.2, "shift_against_O_pm_per_MV_per_cm": 0.65}, "O": {"coordination": 3.4, "bond_A": 2.143, "bader_charge_e": -1.34, "mean_born_charge_e": -2.62}}, "mean_stress_in_the_plane_GPa": 0.2, "effective_polar_frequency_per_cm": 325, "ions'_part_of_the_permittivity_33": {"linear": 17.0, "between fields of ±1 MV/cm": 17.0}}}}, "changes": {"from": "HfO2 with Ce on 12.5% of the cation sites, as a (001) film at 0% biaxial strain", "the polar phase's static permittivity normal to the film": {"r²SCAN+rVV10": 2.1, "r²SCAN": 3.2, "PBEsol": 2.2, "LDA": 1.5, "methods_agree_on_the_sign": "yes"}, "the polar phase's e33, in C/m²": {"r²SCAN+rVV10": -0.73, "r²SCAN": -0.97, "PBEsol": -0.74, "LDA": -0.64, "methods_agree_on_the_sign": "yes"}, "the polar phase's d33 with its plane clamped, in pm/V": {"r²SCAN+rVV10": -2.62, "r²SCAN": -3.37, "PBEsol": -2.69, "LDA": -2.37, "methods_agree_on_the_sign": "yes"}, "the tetragonal phase's static permittivity normal to the film, with its fourfold axis in the film's plane": {"r²SCAN+rVV10": -18.4, "r²SCAN": -21.0, "PBEsol": -20.9, "LDA": -21.1, "methods_agree_on_the_sign": "yes", "note": "In at least one method the other case's tetragonal cell is far from its pure phase."}}, "r²SCAN+rVV10_structure_of_the_polar_phase": {"cell_A": [[10.755, 0.0, 0.0], [0.0, 10.349, 0.0], [0.012, 0.058, 10.086]], "fractional_positions": {"Ce": "0.9911 0.9999 0.9960; 0.7603 0.4991 0.7480; 0.4898 0.4979 0.4961; 0.5090 0.2475 0.2441", "Hf": "0.9856 0.9924 0.5007; 0.0176 0.7550 0.7470; 0.0165 0.7547 0.2495; 0.9852 0.4916 0.0036; 0.9857 0.4918 0.4967; 0.0166 0.2616 0.7492; 0.0158 0.2592 0.2553; 0.7649 0.9929 0.7483; 0.7693 0.9895 0.2514; 0.7362 0.7608 0.0072; 0.7350 0.7617 0.4996; 0.7672 0.4895 0.2500; 0.7337 0.2578 0.9949; 0.7362 0.2509 0.4977; 0.4813 0.9909 0.9994; 0.4839 0.9866 0.5057; 0.5168 0.7628 0.7584; 0.5158 0.7604 0.2485; 0.4837 0.4971 0.9982; 0.5131 0.2526 0.7481; 0.2651 0.9915 0.7499; 0.2649 0.9885 0.2546; 0.2339 0.7540 0.9977; 0.2310 0.7570 0.5008; 0.2650 0.4905 0.7507; 0.2620 0.4954 0.2479; 0.2346 0.2629 0.0022; 0.2332 0.2556 0.5027", "O": "0.8585 0.8585 0.8740; 0.8891 0.8575 0.6259; 0.8633 0.8581 0.3773; 0.8836 0.8518 0.1303; 0.9374 0.5963 0.8285; 0.8248 0.5961 0.5606; 0.9326 0.5896 0.3183; 0.8174 0.5919 0.0717; 0.8702 0.3519 0.8798; 0.8923 0.3565 0.6218; 0.8649 0.3552 0.3762; 0.8896 0.3612 0.1295; 0.9268 0.0962 0.8090; 0.8181 0.0870 0.5678; 0.9357 0.0903 0.3221; 0.8153 0.0984 0.0793; 0.6113 0.8977 0.8799; 0.6375 0.8923 0.6290; 0.6111 0.8855 0.3807; 0.6383 0.8922 0.1308; 0.6780 0.6686 0.8359; 0.5823 0.6592 0.5932; 0.6767 0.6517 0.3304; 0.5676 0.6599 0.0752; 0.6029 0.3837 0.8772; 0.6373 0.3738 0.6247; 0.6266 0.3873 0.3717; 0.6412 0.3940 0.1189; 0.6832 0.1581 0.8179; 0.5656 0.1512 0.5715; 0.6853 0.1463 0.3286; 0.5730 0.1524 0.0594; 0.3628 0.8591 0.8789; 0.3884 0.8569 0.6304; 0.3598 0.8510 0.3787; 0.3895 0.8616 0.1281; 0.4339 0.5928 0.8224; 0.3150 0.5969 0.5782; 0.4258 0.5963 0.3098; 0.3171 0.5946 0.0693; 0.3594 0.3594 0.8745; 0.3808 0.3491 0.6279; 0.3520 0.3619 0.3743; 0.3810 0.3677 0.1193; 0.4277 0.0911 0.8244; 0.3165 0.0895 0.5757; 0.4289 0.0758 0.3305; 0.3229 0.1011 0.0838; 0.1188 0.8825 0.8690; 0.1381 0.8911 0.6236; 0.1106 0.8893 0.3754; 0.1453 0.8839 0.1286; 0.1831 0.6537 0.8231; 0.0675 0.6557 0.5740; 0.1782 0.6546 0.3273; 0.0683 0.6572 0.0744; 0.1136 0.3913 0.8768; 0.1378 0.3909 0.6268; 0.1110 0.3894 0.3770; 0.1364 0.3974 0.1263; 0.1759 0.1494 0.8337; 0.0689 0.1566 0.5750; 0.1833 0.1546 0.3273; 0.0734 0.1703 0.0814"}}, "notes_on_the_results": {"doubts": ["In every method the tetragonal cell has distorted with the cell's own period, and only 0% of the Hf and Zr that could have eight bonds keep them. That can halve its permittivity."]}, "run_times": ["one phase's search with PET-MAD, and its r²SCAN+rVV10 relaxations in our DFT code, 3 runs (96 atoms): 243 to 681 s each on 4 vCPUs (AMD EPYC).", "one phase's search with PET-MAD, and its r²SCAN+rVV10 relaxations in our DFT code, 3 runs (96 atoms): 189 to 419 s each on 8 vCPUs (AMD EPYC).", "one phase's r²SCAN+rVV10 relaxations in our DFT code as a clamped film, with starts and steps from PET-MAD, 3 runs (96 atoms): 212 to 413 s each on 8 vCPUs (AMD EPYC, Intel Xeon).", "r²SCAN+rVV10 relaxations and responses to fields and strains, for 3 phases, in our DFT code (96 atoms): 6,085 s on 16 vCPUs (AMD EPYC).", "the phases relaxed again in r²SCAN, in our DFT code, with steps from PET-MAD (96 atoms): 388 s on 8 vCPUs (Intel Xeon).", "r²SCAN relaxations and responses to fields and strains, for 3 phases, in our DFT code (96 atoms): 3,615 s on 16 vCPUs (Intel Xeon).", "the phases relaxed again in PBEsol, in our DFT code, with steps from PET-MAD (96 atoms): 217 s on 8 vCPUs (Intel Xeon).", "PBEsol relaxations and responses to fields and strains, for 3 phases, in our DFT code (96 atoms): 5,152 s on 16 vCPUs (Intel Xeon).", "the phases relaxed again in LDA, in our DFT code, with steps from PET-MAD (96 atoms): 235 s on 8 vCPUs (Intel Xeon).", "LDA relaxations and responses to fields and strains, for 3 phases, in our DFT code (96 atoms): 1,372 s on 16 vCPUs (AMD EPYC).", "HSE06 single points in our DFT code, with a search for lower electronic states (96 atoms): 44 s on one H100."]}